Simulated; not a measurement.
{"formula": "VSb2F8", "space_group": "C2/c", "property": "band gap", "method": {"name": "HSE06, without phonons or spin–orbit coupling, but for the values that name the coupling", "program": "dft", "known_error": "In our tests on 44 magnetic insulators of 3d metals, HSE06 missed the measured gap, mostly an edge of absorption, by 0.7 eV on average, and was usually too wide."}, "notes": ["The least direct gap is taken within one spin.", "Excitations within a partly filled d shell can absorb light far below this gap.", "That is with the moments along c, and is only an estimate, since a magnet's band edges may be other states in the two methods.", "Coordinates of k are in the reciprocal axes of the conventional cell.", "The remaining notes are on the crystal's structure and ground state.", "r²SCAN+U can choose the wrong magnetic order, or give one to a crystal that really has none."], "caution": "The crystal's structure or ground state is in some doubt; see the notes after the results.", "structure": {"cell": {"a": 11.784, "b": 8.091, "c": 10.721, "beta": 129.26}, "sites": [["V", "4e", 0, 0.0818, 0.25], ["Sb", "8f", 0.1669, 0.2112, 0.646], ["F", "8f", 0.0164, 0.0947, 0.9002], ["F", "8f", 0.0192, 0.2536, 0.4113], ["F", "8f", 0.1071, 0.393, 0.7032], ["F", "8f", 0.2238, 0.1007, 0.3803]], "relaxed_in": "r²SCAN+U (U = 1 eV on V)", "starting_structure": "a calculated one from the Alexandria database"}, "values": {"band_gap_eV": 2.77, "gap_type": "indirect", "valence_top_at": "Γ", "conduction_bottom_at": "zone-boundary point k = (1, 0, −1)", "least_direct_gap_eV": 2.82, "least_direct_gap_at": "zone-boundary point k = (1, 0, −1)", "band_gap_with_spin_orbit_eV": 2.74, "sizes_of_the_largest_moments_within_atomic_spheres_μB": {"V": 2.27}}, "ground_state": {"method": "r²SCAN+U", "program": "dft", "energy_above_hull_meV_per_atom": 107, "band_gap_eV": 1.84, "band_gap_with_spin_orbit_eV": 1.81, "magnetic_order": "ferromagnetic", "kind_of_order_is_decided_in_this_method": false}, "notes_on_the_results": {"notes": ["Both edges belong to the majority spin.", "The gap with spin–orbit coupling is HSE06's, less the 0.03 eV that the coupling takes from the gap in r²SCAN+U on this structure.", "The remaining notes are on the crystal's structure and ground state.", "The crystal's relaxation moved far from the starting structure.", "The magnetic order is undecided, since the lowest states are too close to rank with confidence."]}, "run_times": {"this_property": ["HSE06 single point with band energies (22 atoms, 18 k-points, bands at 4 k-points, spin-polarised): 45 s on 16 vCPUs (AMD EPYC)."]}}